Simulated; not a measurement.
{"formula": "CsCdPO4", "space_group": "P2_1", "property": "piezoelectric response", "method": {"name": "r²SCAN, from the Berry phases and stresses of strained cells, the Born charges and the vibrations at Γ, at 0 K", "program": "dft", "known_error": "In our tests of r²SCAN on three crystals like wurtzite, d₃₃ was 2 to 20% from the measured one, and a soft crystal's coefficients, or those whose electrons' and atoms' parts largely cancel, can be much further off."}, "notes": ["The coefficients are the independent ones of one domain, in Voigt's notation, with x along a and y in the plane of a and b. e is for a held strain, and d for a free crystal. Both change sign in the inverted crystal.", "The remaining notes are on the crystal's structure and ground state.", "The gap in r²SCAN is typically 20 to 30% too narrow, by our tests."], "caution": "Some of these results are doubtful; see the notes after them.", "structure": {"cell": {"a": 9.136, "b": 5.669, "c": 9.546, "beta": 90.18}, "sites": [["Cs", "2a", 0.1807, 0, 0.4847], ["Cs", "2a", 0.3219, 0.9569, 0.9844], ["Cd", "2a", 0.0949, 0.4502, 0.1628], ["Cd", "2a", 0.4272, 0.5101, 0.6584], ["P", "2a", 0.1019, 0.4498, 0.8109], ["P", "2a", 0.4159, 0.4709, 0.3068], ["O", "2a", 0.0486, 0.0736, 0.1833], ["O", "2a", 0.079, 0.1863, 0.774], ["O", "2a", 0.1826, 0.4722, 0.9528], ["O", "2a", 0.1954, 0.5659, 0.6951], ["O", "2a", 0.2512, 0.5163, 0.3322], ["O", "2a", 0.4375, 0.2558, 0.2095], ["O", "2a", 0.4887, 0.6892, 0.2418], ["O", "2a", 0.4911, 0.3994, 0.4472]], "relaxed_in": "r²SCAN", "starting_structure": "a measured one from the Crystallography Open Database"}, "values": {"largest_longitudinal_e_C_per_m2": 0.27, "largest_longitudinal_d_pC_per_N": 6.9, "largest_shear_d_pC_per_N": 14.7, "size_of_hydrostatic_d_pC_per_N": null, "largest_longitudinal_g_mV_m_per_N": 91.4, "largest_thickness_coupling_k2_percent": 1.4, "largest_shear_thickness_coupling_k2_percent": 3.2, "largest_clamped_film_e31f_C_per_m2": 0.28, "largest_harvesting_figure_GPa": 1.2, "e_C_per_m2": {"e14": 0.02, "e16": 0.15, "e21": 0.1, "e22": -0.27, "e23": 0.03, "e25": -0.01, "e34": 0.12, "e36": 0.08}, "d_pC_per_N": {"d14": -0.1, "d16": 8.2, "d21": 9.2, "d22": -6.9, "d23": -0.1, "d25": 4.2, "d34": 7.3, "d36": 3.3}, "elastic_constants_GPa": {"C11": 29.6, "C12": 21.6, "C13": 26.5, "C22": 69.3, "C23": 27.0, "C33": 62.7, "C44": 14.6, "C55": 12.9, "C66": 18.2, "C15": -4.6, "C25": 3.3, "C35": -6.0, "C46": 2.4}}, "ground_state": {"method": "r²SCAN", "program": "dft", "energy_above_hull_meV_per_atom": 0, "magnetic_order": "none"}, "notes_on_the_results": {"notes": ["The longitudinal e is largest in size along b, at −0.27 C/m². Of that, +0.16 comes from the electrons with the atoms held, and −0.43 from the atoms' shifts.", "A plate's most nearly longitudinal thickness vibration has a coupling k² of up to 1.4%, with the plate's normal along b. Along it, the static permittivity with the cell held is 8.2, and the stiffness against stretching is 69 GPa. A shear thickness vibration's k² is up to 3.2%, with the normal along (x, y, z) = (0.57, 0.80, 0.19). Its motion is along (x, y, z) = (0.87, −0.46, 0.19), with an e of 0.16 C/m² in size and a stiffness at zero field of 11.6 GPa. The static permittivity along that normal is 7.8.", "In a film that its substrate holds in the plane, the transverse coefficient e₃₁,f, which is the charge on its faces for a stretch in the plane, is up to 0.28 C/m² in size, with the film's normal along (x, y, z) = (0.74, 0.47, 0.47). With that normal, e₃₁,f is −0.28 C/m² for a stretch along (x, y, z) = (−0.38, 0.88, −0.28), against −0.04 for one across that. Of the −0.28, +0.09 comes from the electrons with the atoms held, and −0.37 from the atoms' shifts. The harvesting figure e₃₁,f²/ε is up to 1.2 GPa, with the normal along (x, y, z) = (0.74, 0.47, 0.48), where the film's relative permittivity is 7.4.", "In size, the largest longitudinal d is 6.9 pC/N, along b. The largest voltage coefficient g of a plate with electrodes on its faces, which is d over the free crystal's permittivity, both along its normal, is 91.4 mV m/N, along (x, y, z) = (0.84, 0.48, 0.26). The largest shear coefficient of any cut is 14.7 pC/N in size, with the field along (x, y, z) = (0.50, 0.85, 0.15), and the shear in a plane that contains the field. The hydrostatic coefficient is too unsure to count as a result, since a small error in the forces would change it by more than a quarter. For a field along the polar axis, in whichever sense gives the larger result, the least of the three principal strain coefficients is −6.9 pC/N.", "Those oversensitive figures came out as follows: the hydrostatic coefficient 2.3 pC/N."]}, "run_times": {"this_property": ["r²SCAN DFPT Γ-point phonons, permittivity and Born charges with their ground state (28 atoms, 24 k-points, further k-points of its own for the field's response): 3.0 min on 16 vCPUs (Intel Xeon).", "r²SCAN single point with Berry-phase polarisation, 9 runs (28 atoms, 45 k-points): 16 to 39 s each on 16 vCPUs (Intel Xeon), summing to 3.7 min.", "Together these used 1.8 vCPU-hours."]}}